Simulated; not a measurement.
{"formula": "C16H20NiO10", "space_group": "P-1", "property": "band gap", "method": {"name": "HSE06, without phonons or spin–orbit coupling", "program": "dft", "known_error": "In our tests on 44 magnetic insulators of 3d metals, HSE06 missed the measured gap, mostly an edge of absorption, by 0.7 eV on average, and was usually too wide."}, "notes": ["The least direct gap is taken within one spin.", "Excitations within a partly filled d shell can absorb light far below this gap.", "Coordinates of k are in the reciprocal axes of the conventional cell.", "The remaining notes are on the crystal's structure and ground state.", "r²SCAN+rVV10 can choose the wrong magnetic order, or give one to a crystal that really has none."], "caution": "The crystal's structure or ground state is in some doubt; see the notes after the results.", "structure": {"cell": {"a": 4.836, "b": 5.519, "c": 14.979, "alpha": 86.72, "beta": 82.6, "gamma": 85.11}, "sites": [["Ni", "1a", 0, 0, 0], ["H", "2i", 0.0593, 0.6736, 0.4024], ["H", "2i", 0.087, 0.3101, 0.302], ["H", "2i", 0.258, 0.6335, 0.944], ["H", "2i", 0.227, 0.2747, 0.7204], ["H", "2i", 0.2275, 0.3009, 0.8791], ["H", "2i", 0.2821, 0.63, 0.5026], ["H", "2i", 0.346, 0.4603, 0.2283], ["H", "2i", 0.4373, 0.7216, 1.0176], ["H", "2i", 0.4438, 0.0657, 0.876], ["H", "2i", 0.437, 0.4217, 0.3749], ["C", "2i", 0.0768, 0.161, 0.6019], ["C", "2i", 0.0856, 0.9839, 0.5377], ["C", "2i", 0.0755, 0.2662, 0.1619], ["C", "2i", 0.239, 0.1342, 0.6719], ["C", "2i", 0.2356, 0.2933, 0.2407], ["C", "2i", 0.2663, 0.7756, 0.5489], ["C", "2i", 0.4191, 0.9252, 0.6807], ["C", "2i", 0.4306, 0.7448, 0.6188], ["O", "2i", 0.1423, 0.5943, 0.8421], ["O", "2i", 0.1732, 0.1072, 0.1068], ["O", "2i", 0.2506, 0.6862, 0.0062], ["O", "2i", 0.3089, 0.1659, 0.9154], ["O", "2i", 0.4282, 0.0868, 0.2489]], "relaxed_in": "r²SCAN+rVV10", "starting_structure": "a measured one from the Crystallography Open Database"}, "values": {"band_gap_eV": 3.58, "gap_type": "between opposite spins", "valence_top_at": "zone-boundary point k = (0.5, 0, 0)", "conduction_bottom_at": "Γ", "least_direct_gap_eV": 3.79, "least_direct_gap_at": "zone-boundary point k = (0.5, 0.5, 0.5)"}, "ground_state": {"method": "r²SCAN+rVV10", "program": "dft", "energy_above_hull_meV_per_atom": 151, "band_gap_eV": 2.86, "magnetic_order": "ferromagnetic", "kind_of_order_is_decided_in_this_method": false}, "notes_on_the_results": {"notes": ["The valence top is in the minority spin, and the conduction bottom in the other.", "The remaining notes are on the crystal's structure and ground state.", "Its volume ends 6% smaller than in the measured structure from which it began. The calculation leaves out thermal and zero-point expansion.", "The magnetic order is undecided, since the lowest states are too close to rank with confidence."]}, "run_times": {"this_property": ["HSE06 single point with band energies (47 atoms, 24 k-points, bands at 6 k-points, spin-polarised): 87 s on 16 vCPUs (AMD EPYC)."]}}